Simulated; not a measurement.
{"material": "amorphous In₅₇Sn₄₃ oxide", "family": "amorphous oxide semiconductors", "design": {"base": "In", "second": "Sn", "second_percent": 43, "third": null, "third_percent": 0, "fourth": null, "fourth_percent": 0}, "nominal_atomic_percent": {"In": 20.99, "O": 63.17, "Sn": 15.84}, "method": "One cell of this glass, which learned potentials quenched from the melt and DFT then relaxed. One cell's values scatter about the glass's. Springs kept the hot anions from pairing. So fast a quench leaves more disorder than a real glass has, and the composition may really crystallise or unmix. VASP then calculated the cells in r²SCAN+rVV10 at one k-point, without spin. A cell counts as relaxed if no force is over 0.15 eV/Å. A learned potential proposes how the ions follow a strain or a field, and directions in which it slides are pinned. That can leave one cell's modulus a fifth too high. The moduli are Voigt's averages, an upper bound. Neighbours are counted within 1.32 times the cation's usual distance to its three nearest anions, and their means are over the cations. The mean bond length averages each kind of bond's median. The formation energy is from the elements' crystals and molecules, whose runs had their own cutoff and k-meshes, with no correction. The electrons' responses are plain r²SCAN's. The spectrum is of independent electrons on a finer mesh, with the empty bands raised by HSE06's shift. Tauc's line is fitted where α is 30,000 to 200,000 per cm, and no gap is given where it ends well below the cells' lowest transitions. The index is at 633 nm, from ε∞ in a finite field, with that spectrum's dispersion.", "check_against_measurements": {"summary": "Against measurements on dense films and bulk glasses of oxides and oxynitrides, this method's mean error, and its root-mean-square error in a change, were: density 1% low and 5% (45 cases); Young's modulus 18% low and 21% (29 cases); index 1% high and 3% (34 cases); dielectric constant κ 3% low and 37% (76 cases); Tauc gap 13% low and 23% (31 cases, and 1 with no value). Over amorphous materials of all sorts, they were 1% high and 2% for 50 bond lengths, and 1% high and 13% for 53 coordination numbers. No formation energy or thermal conductivity was compared.", "properties": {"density": {"bar": "met", "least_change_taken_as_resolved": "12%"}, "Young's modulus": {"bar": "missed, with an error in a change of 21% (23% among films), against a bar of 11% and 64% for predicting no change", "least_change_taken_as_resolved": "26%"}, "refractive index": {"bar": "missed, with an error in a change of 4.1% among films, against a bar of 3.5% and 19% for predicting no change", "least_change_taken_as_resolved": "7%"}, "dielectric constant κ": {"bar": "missed, with an error in a change of 37% (45% among films), against a bar of 15% and 90% for predicting no change", "least_change_taken_as_resolved": "57%"}, "mean bond length": {"bar": "missed, with an error in a change of 2.7% among films, against a bar of 2% and 22% for predicting no change", "least_change_taken_as_resolved": "4%"}, "mean coordination number": {"bar": "missed, with an error in a change of 13% (15% among films), against a bar of 10% and 69% for predicting no change", "least_change_taken_as_resolved": "17%"}}}, "atoms_in_the_cell": {"In": 22, "O": 65, "Sn": 16}, "density_g_per_cm3": 6.635, "youngs_modulus_gpa": 119.458, "mean_coordination": 5.816, "mean_bond_length_angstrom": 2.123, "formation_energy_ev_per_atom": -1.778, "bulk_modulus_gpa": 118.187, "shear_modulus_gpa": 44.857, "failures": [], "structure_from_the_learned_potential": {"cubic_cell_side_angstrom": 11.108, "positions_angstrom": {"In": [[0.612, 8.049, 6.422], [1.173, 1.079, 7.358], [11.093, 3.725, 2.03], [8.692, 8.653, 4.099], [3.439, 6.479, 4.765], [2.248, 1.441, 10.774], [1.774, 9.658, 9.501], [9.258, 5.125, 7.273], [6.547, 2.614, 5.315], [3.475, 7.1, 8.216], [6.405, 8.172, 6.147], [7.803, 11.015, 10.799], [8.472, 0.696, 2.885], [4.287, 2.962, 7.899], [2.476, 10.195, 1.919], [8.081, 7.009, 0.528], [0.258, 6.787, 9.667], [2.908, 4.658, 10.356], [9.032, 11.024, 6.805], [8.744, 8.07, 8.753], [1.551, 4.736, 7.26], [3.699, 10.159, 5.284]], "O": [[3.494, 4.471, 4.431], [0.523, 5.735, 1.46], [10.915, 4.417, 6.306], [7.796, 1.614, 6.604], [6.794, 7.691, 9.6], [0.705, 4.702, 9.212], [0.857, 11.035, 2.889], [9.415, 6.493, 10.162], [8.669, 9.071, 10.808], [6.251, 4.283, 4.079], [1.027, 3.108, 3.89], [1.676, 8.058, 8.239], [1.333, 10.683, 0.152], [10.407, 6.953, 7.679], [7.403, 2.091, 10.555], [3.374, 4.947, 1.297], [11.008, 8.887, 9.939], [8.479, 3.976, 5.47], [3.754, 8.393, 1.301], [7.76, 6.389, 7.607], [1.95, 6.872, 3.366], [8.18, 9.097, 6.928], [9.428, 10.632, 4.458], [10.579, 7.956, 4.64], [6.397, 8.085, 1.283], [7.019, 5.219, 10.557], [4.596, 2.281, 5.919], [6.861, 0.107, 1.552], [3.743, 0.543, 0.919], [10.73, 1.423, 5.838], [5.582, 1.353, 8.446], [5.834, 3.107, 1.527], [9.422, 7.982, 2.123], [2.225, 2.843, 6.808], [9.542, 0.087, 1.135], [3.913, 2.35, 3.081], [3.385, 4.931, 8.258], [2.138, 6.489, 6.335], [9.477, 2.564, 3.157], [6.631, 1.298, 3.753], [10.092, 5.174, 3.608], [4.786, 6.42, 3.027], [4.624, 6.41, 9.987], [5.044, 9.898, 6.851], [0.007, 10.273, 6.827], [2.784, 0.187, 8.581], [5.223, 6.777, 7.192], [5.888, 10.211, 10.226], [2.281, 0.677, 5.369], [0.902, 8.449, 1.627], [3.838, 8.972, 9.422], [1.071, 3.075, 0.34], [4.531, 8.216, 4.876], [0.51, 1.597, 9.244], [6.272, 3.871, 8.046], [3.501, 2.777, 9.85], [2.139, 6.662, 10.553], [8.54, 0.422, 8.84], [4.292, 10.342, 3.201], [9.561, 3.554, 0.48], [1.813, 9.253, 5.125], [7.817, 5.305, 1.899], [7.688, 6.914, 4.754], [9.165, 3.456, 8.619], [6.752, 9.297, 4.108]], "Sn": [[10.345, 3.163, 4.885], [8.025, 5.199, 3.88], [4.781, 10.693, 8.644], [7.522, 3.725, 0.581], [7.493, 2.182, 8.535], [4.697, 4.34, 2.745], [2.858, 2.589, 4.808], [5.24, 8.298, 10.748], [11.041, 6.95, 2.971], [2.421, 6.761, 1.425], [5.329, 8.423, 2.965], [6.254, 5.82, 8.794], [5.246, 1.061, 2.219], [10.678, 3.194, 9.96], [0.442, 10.762, 4.763], [10.49, 9.509, 0.691]]}}, "structure_relaxed_by_dft": {"cubic_cell_side_angstrom": 11.1, "positions_angstrom": {"In": [[0.614, 8.048, 6.423], [1.174, 1.085, 7.347], [11.092, 3.725, 2.028], [8.692, 8.647, 4.109], [3.446, 6.483, 4.774], [2.25, 1.43, 10.765], [1.756, 9.661, 9.482], [9.242, 5.125, 7.269], [6.538, 2.623, 5.321], [3.463, 7.087, 8.244], [6.405, 8.148, 6.161], [7.8, 11.007, 10.792], [8.459, 0.69, 2.888], [4.279, 2.961, 7.899], [2.483, 10.182, 1.912], [8.09, 7.006, 0.538], [0.25, 6.778, 9.67], [2.842, 4.618, 10.368], [9.03, 11.018, 6.789], [8.739, 8.08, 8.746], [1.546, 4.738, 7.246], [3.709, 10.156, 5.283]], "O": [[3.491, 4.475, 4.434], [0.521, 5.732, 1.442], [10.898, 4.394, 6.315], [7.799, 1.61, 6.591], [6.785, 7.705, 9.57], [0.693, 4.692, 9.206], [0.851, 11.011, 2.873], [9.397, 6.48, 10.143], [8.659, 9.061, 10.812], [6.242, 4.285, 4.068], [1.029, 3.107, 3.886], [1.674, 8.057, 8.231], [1.326, 10.678, 0.151], [10.399, 6.946, 7.675], [7.396, 2.088, 10.542], [3.367, 4.947, 1.295], [10.995, 8.876, 9.939], [8.466, 3.971, 5.464], [3.758, 8.398, 1.3], [7.741, 6.395, 7.585], [1.953, 6.851, 3.366], [8.176, 9.095, 6.913], [9.431, 10.625, 4.457], [10.58, 7.949, 4.64], [6.399, 8.077, 1.283], [7.024, 5.215, 10.543], [4.589, 2.279, 5.918], [6.851, 0.102, 1.547], [3.738, 0.547, 0.921], [10.723, 1.418, 5.832], [5.58, 1.349, 8.427], [5.829, 3.11, 1.519], [9.424, 7.976, 2.13], [2.221, 2.845, 6.803], [9.538, 0.094, 1.139], [3.909, 2.358, 3.077], [3.366, 4.923, 8.279], [2.124, 6.485, 6.325], [9.478, 2.555, 3.15], [6.627, 1.313, 3.752], [10.088, 5.177, 3.61], [4.788, 6.425, 3.011], [4.628, 6.415, 9.998], [5.046, 9.876, 6.86], [0.012, 10.262, 6.827], [2.781, 0.2, 8.57], [5.197, 6.76, 7.187], [5.885, 10.209, 10.225], [2.284, 0.677, 5.351], [0.909, 8.44, 1.624], [3.82, 8.978, 9.43], [1.094, 3.089, 0.331], [4.545, 8.215, 4.879], [0.508, 1.594, 9.238], [6.269, 3.868, 8.039], [3.512, 2.761, 9.852], [2.14, 6.656, 10.537], [8.533, 0.404, 8.826], [4.301, 10.341, 3.2], [9.558, 3.536, 0.486], [1.826, 9.24, 5.116], [7.822, 5.295, 1.897], [7.666, 6.912, 4.74], [9.153, 3.449, 8.61], [6.761, 9.307, 4.1]], "Sn": [[10.335, 3.154, 4.882], [8.017, 5.195, 3.879], [4.775, 10.685, 8.644], [7.517, 3.72, 0.579], [7.488, 2.173, 8.521], [4.69, 4.346, 2.739], [2.857, 2.595, 4.803], [5.242, 8.297, 10.74], [11.042, 6.938, 2.971], [2.427, 6.765, 1.42], [5.338, 8.428, 2.966], [6.245, 5.819, 8.789], [5.243, 1.068, 2.216], [10.663, 3.186, 9.952], [0.453, 10.748, 4.753], [10.483, 9.506, 0.698]]}}, "run_times": ["melt and quench on the learned potential PET-MAD-S 1.6 (with VASP's single points, to correct its pressure), 5 runs (98 to 103 atoms): 2,922 to 6,776 s each on 16 vCPUs (AMD EPYC, Intel Xeon).", "r²SCAN+rVV10 relaxation in VASP, 6 runs (98 to 103 atoms): 561 to 5,392 s each on 16 vCPUs (AMD EPYC, Intel Xeon).", "r²SCAN response to a field in VASP, 4 runs (98 to 103 atoms): 1,830 to 4,574 s each on 16 vCPUs (AMD EPYC, Intel Xeon).", "r²SCAN+rVV10 force constants in VASP, 4 runs (98 to 103 atoms): 795 to 1,010 s each on 16 vCPUs (Intel Xeon).", "r²SCAN+rVV10 elastic constants in VASP, 6 runs (98 to 103 atoms): 1,243 to 3,330 s each on 16 vCPUs (AMD EPYC, Intel Xeon).", "HSE06 levels in VASP, 4 runs (98 to 103 atoms): 258 to 486 s each on 16 vCPUs (AMD EPYC, Intel Xeon).", "r²SCAN optical spectrum in VASP, 4 runs (98 to 103 atoms): 1,224 to 2,315 s each on 16 vCPUs (AMD EPYC, Intel Xeon).", "melt and quench on the learned potential PET-MAD-S 1.6 (98 atoms): 10,364 s on 4 vCPUs (Intel Xeon)."]}